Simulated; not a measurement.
{"formula": "MgNb2Rh2", "space_group": "P4/mbm", "property": "Bader charges", "method": {"name": "r²SCAN, with Bader's analysis of the density", "program": "our DFT code", "known_error": "In our tests on over 100 crystals, our DFT code's and VASP's mean charges of an element differed by 0.01 e in the median, and by about 0.3 e at most, in perchlorates, where our DFT code's match a calculation with all the electrons."}, "notes": ["A Bader charge is not an oxidation state: in a salt it's usually smaller, and in an alloy it also counts how the atoms share the space.", "Our own script averages the atoms' charges, and gives any maximum of the density on a bond between two like atoms of a non-metal or metalloid to those atoms.", "Electrons between the atoms, as in an electride, count as an atom's unless the density has a maximum there."], "structure": {"cell": {"a": 7.602, "c": 2.941}, "sites": [["Mg", "2a", 0, 0, 0], ["Nb", "4h", 0.1645, 0.6645, 0.5], ["Rh", "4g", 0.3696, 0.8696, 0]], "relaxed_in": "r²SCAN", "starting_structure": "a calculated one from the Alexandria database"}, "values": {"mean_charges_e": {"Mg": 1.47, "Nb": 0.94, "Rh": -1.64}, "mean_basin_volumes_Å3": {"Mg": 6.8, "Nb": 16.2, "Rh": 22.6}, "electrons_outside_the_atoms_per_formula_unit": 0.06}, "ground_state": {"method": "r²SCAN", "program": "our DFT code", "energy_above_hull_meV_per_atom": 143, "magnetic_order": "none"}, "notes_on_the_results": {"notes": ["The density has maxima away from the nuclei, whose 0.06 electrons per formula unit belong to no atom."]}, "run_times": {"this_property": ["Our DFT code, r²SCAN single point with Bader charges (10 atoms, 500 k-points): 45 s on 4 vCPUs (Intel Xeon)."]}}